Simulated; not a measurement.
{"material": "amorphous Ge₃₅Te₃₄S₃₁", "family": "selector and phase-change alloys", "design": {"base": "Ge", "second": "Te", "second_percent": 34, "third": "S", "third_percent": 31, "fourth": null, "fourth_percent": 0}, "nominal_atomic_percent": {"Ge": 35.0, "S": 31.0, "Te": 34.0}, "method": "One cell of this glass, which learned potentials quenched from the melt and DFT then relaxed. One cell's values scatter about the glass's. The melts were cooled under a load, which was chosen to bring six trial glasses near their measured densities. So fast a quench leaves more disorder than a real glass has, and the composition may really crystallise or unmix. VASP then calculated the cells in r²SCAN+rVV10 at one k-point, without spin. A learned potential proposes how the ions follow a strain or a field, and directions in which it slides are pinned. That can leave one cell's modulus a fifth too high. The moduli are Voigt's averages, an upper bound. Neighbours are counted within 0.4 Å of the sum of their covalent radii but not across four-membered rings, and their means are over the atoms. The mean bond length averages each kind of bond's median. The formation energy is from the elements' crystals and molecules, with no correction. The electrons' responses are plain r²SCAN's. The spectrum is of independent electrons on a finer mesh, with the empty bands raised by HSE06's shift. Tauc's line is fitted where α is 100,000 to 400,000 per cm. The index is at 1550 nm, from that spectrum alone. The index leaves out the defects' absorption, below the Tauc gap or under 0.25 eV in r²SCAN. A nearly gapless cell's index can be a fifth from the others'.", "check_against_measurements": {"summary": "Against measurements on chalcogenide films and glasses, this method's mean error, and its root-mean-square error in a change, were: density 3% low and 4% (32 cases, and 1 with no value); Young's modulus 14% low and 20% (32 cases); index 7% high and 11% (18 cases); dielectric constant κ 4% high and 24% (8 cases, and 2 with no value); Tauc gap 22% low and 29% (27 cases). Over amorphous materials of all sorts, they were 1% high and 2% for 50 bond lengths, and 1% high and 13% for 53 coordination numbers. Between like materials the Tauc gap did no better than predicting no change. There were too few cases to judge dielectric constant κ. No formation energy or thermal conductivity was compared.", "properties": {"density": {"bar": "met", "least_change_taken_as_resolved": "10%"}, "Young's modulus": {"bar": "missed, with an error in a change of 20%, against a bar of 13% and 44% for predicting no change", "least_change_taken_as_resolved": "22%"}, "refractive index": {"bar": "missed, with an error in a change of 11%, against a bar of 3.5% and 22% for predicting no change", "least_change_taken_as_resolved": "13%"}, "mean bond length": {"bar": "missed, with an error in a change of 2.7% among films, against a bar of 2% and 22% for predicting no change", "least_change_taken_as_resolved": "4%"}, "mean coordination number": {"bar": "missed, with an error in a change of 13% (15% among films), against a bar of 10% and 69% for predicting no change", "least_change_taken_as_resolved": "17%"}}, "failed": {"Tauc gap, between like materials": "an error in a change of 29%, against a bar of 9% and 24% for predicting no change"}}, "atoms_in_the_cell": {"Ge": 35, "S": 31, "Te": 34}, "density_g_per_cm3": 4.41, "youngs_modulus_gpa": 25.793, "mean_coordination": 2.72, "mean_bond_length_angstrom": 2.454, "formation_energy_ev_per_atom": -0.104, "bulk_modulus_gpa": 16.914, "shear_modulus_gpa": 10.352, "failures": [], "structure_from_the_learned_potential": {"cubic_cell_side_angstrom": 14.323, "positions_angstrom": {"Ge": [[11.915, 0.811, 10.713], [6.833, 2.631, 10.373], [12.867, 13.864, 0.526], [9.582, 1.501, 3.011], [1.96, 7.935, 13.002], [3.285, 2.933, 10.297], [12.903, 3.523, 3.615], [7.181, 4.075, 3.582], [4.426, 3.163, 7.331], [10.445, 3.846, 9.499], [6.235, 7.021, 5.155], [14.079, 3.347, 10.067], [5.54, 13.608, 8.75], [13.913, 12.445, 3.788], [1.672, 12.828, 8.165], [1.499, 11.12, 1.092], [4.142, 13.736, 10.8], [9.632, 14.27, 13.263], [10.62, 13.719, 3.853], [11.386, 7.529, 9.202], [5.722, 10.343, 3.495], [8.834, 11.402, 5.029], [9.268, 9.285, 6.263], [0.957, 2.604, 3.071], [13.025, 12.244, 7.318], [5.402, 10.609, 10.729], [9.768, 3.438, 1.424], [13.213, 5.67, 6.49], [7.131, 1.572, 13.97], [2.302, 13.34, 1.905], [3.658, 4.285, 3.457], [12.174, 12.064, 12.115], [9.515, 9.689, 11.616], [13.268, 9.096, 13.862], [11.811, 9.276, 3.44]], "S": [[9.779, 13.255, 5.9], [10.52, 12.244, 13.608], [1.593, 4.266, 10.955], [10.791, 1.705, 8.976], [8.339, 4.376, 9.733], [0.454, 10.968, 8.284], [7.061, 4.994, 5.607], [12.77, 0.006, 3.971], [10.385, 7.999, 4.842], [8.974, 5.096, 2.726], [0.235, 14.087, 7.089], [2.895, 1.761, 8.475], [8.617, 0.124, 0.914], [14.099, 1.191, 10.605], [11.339, 1.355, 12.822], [11.515, 12.996, 10.199], [7.935, 0.4, 11.981], [1.658, 13.22, 4.056], [1.871, 4.448, 2.104], [2.037, 13.165, 10.367], [13.358, 5.634, 4.262], [8.662, 3.438, 13.867], [5.486, 4.478, 2.168], [13.616, 11.662, 1.66], [6.689, 11.948, 4.763], [12.242, 9.874, 11.806], [14.189, 7.116, 13.034], [13.939, 13.112, 12.922], [13.272, 10.923, 5.184], [4.984, 4.217, 9.553], [5.016, 12.241, 12.232]], "Te": [[3.159, 9.788, 9.639], [1.902, 9.091, 2.703], [10.755, 9.916, 8.312], [6.974, 6.87, 13.434], [3.341, 7.301, 10.851], [7.231, 11.699, 9.223], [4.003, 1.501, 12.327], [6.931, 8.484, 7.169], [13.989, 7.394, 9.565], [2.417, 5.178, 7.014], [4.845, 13.741, 1.795], [4.582, 5.276, 13.077], [10.009, 7.081, 11.312], [10.015, 11.352, 2.688], [3.951, 12.836, 6.84], [8.952, 9.146, 14.265], [12.172, 4.607, 11.302], [7.223, 1.533, 4.027], [10.686, 5.625, 7.401], [3.106, 1.978, 4.548], [7.016, 8.165, 2.957], [6.817, 8.422, 11.142], [14.268, 3.437, 7.434], [1.739, 10.532, 12.883], [10.964, 2.673, 5.112], [3.587, 6.553, 4.923], [6.983, 1.256, 8.008], [0.968, 1.044, 0.864], [3.439, 10.161, 4.774], [3.48, 7.093, 0.601], [14.222, 8.017, 6.921], [5.346, 11.142, 1.05], [12.311, 3.875, 1.093], [11.13, 7.774, 0.869]]}}, "structure_relaxed_by_dft": {"cubic_cell_side_angstrom": 14.366, "positions_angstrom": {"Ge": [[11.947, 0.851, 10.779], [6.822, 2.924, 10.442], [12.909, 14.003, 0.597], [9.593, 1.422, 2.857], [2.027, 7.987, 12.945], [3.262, 2.997, 10.34], [13.012, 3.462, 3.695], [7.289, 4.095, 3.614], [4.324, 3.156, 7.329], [10.47, 3.93, 9.449], [6.344, 7.022, 5.157], [14.047, 3.461, 10.215], [5.528, 13.677, 8.784], [13.869, 12.413, 3.758], [1.598, 12.898, 8.296], [1.436, 11.101, 1.044], [4.136, 13.784, 10.826], [9.614, 14.36, 13.306], [10.601, 13.754, 3.864], [11.38, 7.597, 9.124], [5.746, 10.26, 3.413], [8.783, 11.434, 4.999], [9.303, 9.362, 6.258], [1.06, 2.494, 3.287], [12.963, 12.507, 7.412], [5.448, 10.656, 10.677], [9.881, 3.455, 1.432], [13.298, 5.693, 6.475], [7.141, 1.737, 14.018], [2.285, 13.265, 1.934], [3.788, 4.277, 3.612], [12.173, 12.11, 12.219], [9.735, 9.733, 11.788], [13.289, 8.838, 14.063], [11.953, 9.437, 3.531]], "S": [[9.618, 13.346, 5.862], [10.423, 12.296, 13.612], [1.576, 4.328, 11.056], [10.841, 1.75, 9.032], [8.328, 4.419, 9.282], [0.211, 11.15, 8.44], [7.167, 4.997, 5.644], [12.767, 14.312, 4.077], [10.551, 8.133, 4.881], [9.103, 5.103, 2.766], [0.221, 14.207, 7.154], [2.863, 1.754, 8.56], [8.571, 0.172, 0.939], [14.125, 1.296, 10.775], [11.331, 1.386, 12.881], [11.557, 13.07, 10.269], [7.88, 0.455, 12.082], [1.571, 13.193, 4.078], [1.955, 4.363, 2.315], [1.99, 13.25, 10.481], [13.441, 5.605, 4.247], [8.779, 3.516, 13.915], [5.561, 4.496, 2.235], [13.582, 11.737, 1.607], [6.613, 11.888, 4.738], [12.303, 9.912, 11.93], [14.341, 7.058, 13.013], [13.913, 13.207, 13.008], [13.201, 10.848, 5.144], [4.922, 4.314, 9.544], [4.98, 12.25, 12.228]], "Te": [[3.31, 9.809, 9.356], [1.818, 9.054, 2.655], [10.728, 10.015, 8.326], [6.933, 7.065, 13.45], [3.294, 7.415, 10.707], [7.303, 11.844, 9.224], [4.088, 1.553, 12.329], [7.022, 8.45, 7.212], [13.978, 7.444, 9.601], [2.244, 5.042, 7.033], [4.839, 13.664, 1.797], [4.741, 5.31, 13.121], [9.851, 7.093, 11.136], [10.033, 11.414, 2.671], [3.867, 12.762, 6.976], [9.373, 9.03, 0.065], [12.056, 4.762, 11.375], [7.321, 1.567, 4.097], [10.755, 5.654, 7.311], [3.305, 1.91, 4.678], [7.198, 8.152, 2.966], [6.912, 8.487, 11.082], [14.296, 3.441, 7.514], [1.705, 10.578, 12.893], [11.035, 2.643, 5.093], [3.726, 6.56, 4.994], [6.899, 1.39, 8.174], [0.998, 1.007, 0.962], [3.436, 10.122, 4.646], [3.439, 7.016, 0.536], [14.263, 8.061, 6.961], [5.412, 11.107, 0.988], [12.462, 3.715, 1.131], [11.308, 7.123, 0.437]]}}, "run_times": ["melt and quench on a learned NEP in LAMMPS, and an anneal on PET-MAD-S 1.6, 6 runs (100 atoms): 756 to 800 s each on 4 vCPUs (Intel Xeon).", "r²SCAN+rVV10 relaxation in VASP, 6 runs (100 atoms): 705 to 1,652 s each on 16 vCPUs (AMD EPYC, Intel Xeon).", "r²SCAN response to a field in VASP, 4 runs (100 atoms): 1,517 to 3,431 s each on 16 vCPUs (AMD EPYC, Intel Xeon).", "r²SCAN+rVV10 force constants in VASP, 4 runs (100 atoms): 525 to 954 s each on 16 vCPUs (AMD EPYC, Intel Xeon).", "r²SCAN+rVV10 elastic constants in VASP, 6 runs (100 atoms): 1,012 to 1,820 s each on 16 vCPUs (AMD EPYC, Intel Xeon).", "HSE06 levels in VASP, 4 runs (100 atoms): 171 to 262 s each on 16 vCPUs (AMD EPYC, Intel Xeon).", "r²SCAN optical spectrum in VASP, 4 runs (100 atoms): 517 to 799 s each on 16 vCPUs (AMD EPYC, Intel Xeon)."]}